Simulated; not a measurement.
{"formula": "Y3PtSe2", "space_group": "Fddd", "property": "electric field gradients and quadrupole couplings", "method": {"name": "r²SCAN", "program": "dft", "known_error": "In our tests on 74 crystals, 83 quadrupole couplings of various elements lay typically 10% from the measured ones, and within 25% four times in five, though small ones can be far off."}, "notes": ["The gradients are for atoms at rest. Vzz is the tensor's principal value of largest size. A site's number counts its element's sites in the structure's order.", "Spin–orbit coupling is left out, which can move the gradients at and beside Pt. In our tests it moved some heavy elements' by next to nothing, and Bi's in Bi₂Se₃ by over half."], "caution": "Some of these results are doubtful; see the notes after them.", "values": {"sites": {"Y1": {"Vzz_1e21_V_per_m2": 2.93, "asymmetry": 0.77}, "Y2": {"Vzz_1e21_V_per_m2": -3.5, "asymmetry": 0.98}, "Pt": {"Vzz_1e21_V_per_m2": null}, "Se1": {"Vzz_1e21_V_per_m2": -3.15, "asymmetry": 0.96, "Vzz_axis": "towards a neighbouring Y"}, "Se2": {"Vzz_1e21_V_per_m2": 2.35, "asymmetry": 0.1, "Vzz_axis": "towards a neighbouring Y"}}}, "structure": {"origin_choice": 2, "cell": {"a": 8.395, "b": 11.615, "c": 24.256}, "sites": [["Y", "16e", 0.3605, 0.125, 0.125], ["Y", "32h", 0.1177, 0.3655, 0.2117], ["Pt", "16g", 0.125, 0.125, 0.0416], ["Se", "16g", 0.125, 0.125, 0.3777], ["Se", "16g", 0.125, 0.125, 0.5445]], "relaxed_in": "r²SCAN", "starting_structure": "a calculated one from the Alexandria database"}, "ground_state": {"method": "r²SCAN", "program": "dft", "energy_above_hull_meV_per_atom": 30, "magnetic_order": "none"}, "notes_on_the_results": {"notes": ["In 10²¹ V/m², Vzz comes out as −14.6 (asymmetry 0.23) at Pt. That isn't given as a value, since it's what is left of large parts that cancel, on which our codes have disagreed.", "By Löwdin's projections, Se1's p orbital along the axis of Vzz holds 1.59 electrons, and the two across it 1.59 each on average; Se2's p orbital along the axis of Vzz holds 1.59 electrons, and the two across it 1.59 each on average. These counts move charge from anions to cations, so they compare only between sites with like neighbours, and to about 0.03 electron. In our tests an imbalance of under 0.2 electron followed the gradient poorly.", "At Y1 and Y2, a coarser mesh of k-points may change the gradient by up to a quarter, or by 0.04 × 10²¹ V/m² where it is small.", "Where the asymmetry is near 1, Vzz's sign and axis say little."]}, "run_times": {"this_property": ["r²SCAN single point with electric field gradients, 2 runs (24 atoms): 43 s (144 k-points) and 74 s (320 k-points) on 16 vCPUs (Intel Xeon).", "r²SCAN single point (24 atoms, 144 k-points): 65 s on 16 vCPUs (Intel Xeon).", "Together these used 49 vCPU-minutes."]}}